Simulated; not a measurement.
{"formula": "HfOsP", "space_group": "P-62m", "property": "electric field gradients and quadrupole couplings", "method": {"name": "r²SCAN", "program": "dft", "known_error": "These runs use's own PAW data, which differ from the ground state's."}, "notes": ["The gradients are for atoms at rest. Vzz is the tensor's principal value of largest size. A coupling is the size of eQVzz/h, for the isotope's tabulated quadrupole moment Q (Stone, IAEA, INDC(NDS)-0833, 2021). A site's number counts its element's sites in the structure's order.", "Spin–orbit coupling is left out, which can move the gradients at and beside Hf and Os. In our tests it moved some heavy elements' by next to nothing, and Bi's in Bi₂Se₃ by over half.", "We haven't compared a gradient at Os with measurement, so the known error doesn't cover it.", "The remaining notes are on the crystal's structure and ground state.", "A real form can lie above another if it is made at high pressure or temperature. DFT can also misrank two forms, as r²SCAN puts rutile above anatase, and hcp Co above bcc."], "caution": "Some of these results are doubtful; see the notes after them.", "structure": {"cell": {"a": 6.382, "c": 3.835}, "sites": [["Hf", "3f", 0.417, 0, 0], ["Os", "3g", 0.7517, 0, 0.5], ["P", "1a", 0, 0, 0], ["P", "2d", "1/3", "2/3", 0.5]], "relaxed_in": "r²SCAN", "starting_structure": "a calculated one from the Materials Project"}, "values": {"sites": {"Hf": {"Vzz_1e21_V_per_m2": -13.0, "asymmetry": 0.7, "isotope": "177Hf", "quadrupole_coupling_size_MHz": 1061, "highest_NQR_line_MHz": 216}, "Os": {"Vzz_1e21_V_per_m2": 2.16, "asymmetry": 0.52, "Vzz_axis": "at right angles to c", "isotope": "189Os", "quadrupole_coupling_size_MHz": 45.0, "highest_NQR_line_MHz": 23.5}, "P1": {"Vzz_1e21_V_per_m2": -0.18, "asymmetry": 0.0}, "P2": {"Vzz_1e21_V_per_m2": -1.41, "asymmetry": 0.0}}}, "ground_state": {"method": "r²SCAN", "program": "dft", "energy_above_hull_meV_per_atom": 15, "magnetic_order": "none"}, "notes_on_the_results": {"notes": ["At Os, a coarser mesh of k-points changes the gradient by 7%.", "By Löwdin's projections in the DFT code, Os's d orbitals hold 7.20 electrons, and dxy + dx²−y² − (dxz + dyz)/2 − dz² is +0.20, with z along the axis of Vzz. These counts move charge from anions to cations, so they compare only between sites with like neighbours, and to about 0.03 electron. A positive imbalance makes Vzz more positive, but uneven p orbitals, which aren't counted, often outweigh it.", "At Hf, P1 and P2, a coarser mesh of k-points may change the gradient by up to a quarter, or by 0.04 × 10²¹ V/m² where it is small.", "The remaining notes are on the crystal's structure and ground state.", "The crystal lies 15 meV per atom above another structure of this formula, one built by analogy with a form of ZrOsP, in space group Pnma."]}, "run_times": {"this_property": ["r²SCAN single point with electric field gradients (9 atoms, 3,549 k-points): 3.2 min on 4 vCPUs (Intel Xeon).", "r²SCAN single point with electric field gradients on a coarser k-mesh as a check (9 atoms, 1,700 k-points): 73 s on 4 vCPUs (Intel Xeon).", "r²SCAN single point (9 atoms, 832 k-points): 46 s on 4 vCPUs (AMD EPYC).", "Together these used 21 vCPU-minutes."]}}